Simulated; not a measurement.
{"formula": "Cs2NbIBr5", "space_group": "I4mm", "property": "orbital make-up of the electronic states", "method": {"name": "r²SCAN+rVV10, with Löwdin's projections of the states", "program": "our DFT code", "known_error": "In our tests on 61 crystals, our DFT code and VASP agreed within 0.05 eV on a centre and 1 point on a share nine times in ten, but another choice of orbitals often changes a share by 10 to 60% of itself, and typically moves a centre by 0.1 eV, or by 0.3 for an early metal's d and 0.7 for a metal's p."}, "notes": ["Our DFT code projects the states on free atoms' orbitals, made orthogonal by Löwdin's method, and our own script averages over energy, so counts and shares are approximate.", "A shell's centre is the mean energy of the middle 80% of its filled states, over all its element's atoms, and its marks are the means around their 10% and 90% points. Its count includes its share of the bonds, so a formally empty shell has one too.", "Energies are from the valence-band top, and states are counted down to −17 eV. A shell may have gaps between its marks, so its centre is a mean and needn't be a level. Weight in a distant band can pull a mark far out, and the centre too.", "The shares of the highest filled and the lowest empty state are means over any states that are degenerate with them. Those within 0.3 eV can differ, since a flatter band nearby can outweigh that state.", "The rest of the states lies in shells that aren't named, such as most elements' outer s, or in no orbital, as between the atoms. Most metals' empty p shells aren't projected on, so their neighbours' counts and shares take in part of that weight.", "The empty d shell of Cs isn't projected on, so the other atoms' shares take in part of that weight.", "These states are calculated without spin–orbit coupling, which would split Br 4p, Cs 5p and I 5p.", "The remaining notes are on the crystal's structure and ground state.", "Without a U, the gap in r²SCAN+rVV10 of a compound with moments on an open d shell can be several times too narrow.", "r²SCAN+rVV10 can choose the wrong magnetic order, or give one to a crystal that really has none."], "caution": "The crystal's structure or ground state is in some doubt; see the notes after the results.", "structure": {"cell": {"a": 7.657, "c": 10.942}, "sites": [["Cs", "4b", 0, 0.5, 0], ["Nb", "2a", 0, 0, 0.2487], ["I", "2a", 0, 0, 0.5062], ["Br", "2a", 0, 0, 0.0107], ["Br", "8c", 0.2379, 0.2379, 0.2509]], "relaxed_in": "r²SCAN+rVV10", "starting_structure": "a calculated one from the Alexandria database"}, "values": {"filled_shells": {"Cs 5p": {"electrons_per_atom": 6.0, "centre_eV": -8.37, "lower_mark_eV": -8.4, "upper_mark_eV": -8.3}, "Nb 4d": {"electrons_per_atom": 3.7, "centre_eV": null, "lower_mark_eV": null, "upper_mark_eV": -0.3}, "I 5p": {"electrons_per_atom": 5.4, "centre_eV": -2.44, "lower_mark_eV": -4.2, "upper_mark_eV": -1.6}, "Br 4p": {"electrons_per_atom": 5.4, "centre_eV": -3.28, "lower_mark_eV": -4.6, "upper_mark_eV": -2.1}}, "shares_within_0.3_eV_of_the_valence_band_top_percent": {"Nb 4d": 65, "Br 4p": 23, "I 5p": 9, "the rest": 3}, "shares_within_0.3_eV_of_the_conduction_band_bottom_percent": {"Nb 4d": 72, "Br 4p": 20, "I 5p": 3, "the rest": 4}, "shares_of_the_highest_filled_state_percent": {"Nb 4d": 61, "Br 4p": 25, "I 5p": 12, "the rest": 2}, "shares_of_the_lowest_empty_state_percent": {"Nb 4d": 76, "Br 4p": 15, "the rest": 8}, "other_spins_edge_below_the_valence_band_top_eV": 1.35, "other_spins_edge_above_the_conduction_band_bottom_eV": 0.45, "top_and_bottom_have_opposite_spins": false}, "ground_state": {"method": "r²SCAN+rVV10", "program": "our DFT code", "energy_above_hull_meV_per_atom": 5, "magnetic_order": "ferromagnetic", "kind_of_order_is_decided_in_this_method": false}, "notes_on_the_results": {"notes": ["Part of Nb 4d lies far down, among the s bands, which pull its lower mark down to −8.9 eV, and can pull its centre too, which comes out at −3.72 eV, so neither is given as a value.", "The highest energy at which Cs 5p holds most of the states is −8.25 eV, and the next band begins 2.75 eV above that.", "The remaining notes are on the crystal's structure and ground state.", "The magnetic order is undecided, since the lowest states are too close to rank with confidence.", "A distortion to a lower symmetry strains the crystal by up to 0.2% and shifts atoms by up to 0.01 Å, which is averaged out in the structure that is given."]}, "run_times": {"this_property": ["Our DFT code, r²SCAN+rVV10 single point with density of states (9 atoms, 6×6×6 k-mesh, 10×10×10 k-mesh for the density of states, spin-polarised): 3.1 min on 16 vCPUs (Intel Xeon)."]}}